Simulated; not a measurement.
{"formula": "DyRhIn", "space_group": "P-62m", "property": "phonon-limited electrical resistivity", "method": {"name": "An attempt at harmonic phonons and their coupling to the electrons by linear response in r²SCAN, without spin–orbit coupling, and then at the Boltzmann equation, whose result our own script scales to the converged plasma energy", "program": "our DFT code", "known_error": "In our tests, several metals that have been made had an imaginary phonon in PBEsol, and of the 48 that didn't, three had one in r²SCAN."}, "notes": ["Our DFT code relaxed the crystal again in r²SCAN, where its volume is the same. Linear response gave its harmonic phonons and their coupling to the electrons, on a mesh that stands for a supercell 12 Å wide. The electrons' smearing of 0.4 eV, with which the phonons were calculated, can hide a weak charge-density wave. For the sums over the Fermi surface, the phonons and their coupling were interpolated onto a much denser mesh.", "The 4f moments of Dy, which would scatter the carriers too, are left out.", "The remaining notes are on the crystal's structure and ground state.", "A real form can lie above another if it is made at high pressure or temperature. DFT can also misrank two forms, as r²SCAN puts rutile above anatase, and hcp Co above bcc.", "Dy is calculated as trivalent, with its 4f electrons held in the core, so their moment and levels are left out. Its PAW file is pslibrary's, regenerated with an added f projector that was set by agreement with VASP."], "caution": "Some of these results are doubtful; see the notes after them.", "values": {"resistivity_300K_microohm_cm": null}, "structure": {"cell": {"a": 7.469, "c": 3.9}, "sites": [["Dy", "3f", 0.4068, 0, 0], ["Rh", "1a", 0, 0, 0], ["Rh", "2d", "1/3", "2/3", 0.5], ["In", "3g", 0.7437, 0, 0.5]], "relaxed_in": "r²SCAN", "starting_structure": "a measured one from the Crystallography Open Database"}, "ground_state": {"method": "r²SCAN", "program": "our DFT code", "energy_above_hull_meV_per_atom": 6, "magnetic_order_without_4f_moments": "none"}, "notes_on_the_results": {"notes": ["No value is given. In r²SCAN it has an imaginary harmonic phonon, of 2.5i meV at q = (0.5, 0, 0.5) in the reciprocal axes of the cell that is given. The crystal may distort, or be held by its atoms' own motion, or the functional may be wrong. A mode this small can also come from too few k-points. In that phonon, Rh has 52% of the atoms' mean square displacement and In 42%. That displacement is 52% along c and 48% in the plane of a and b. Of the mean square motion between Rh and its nearest neighbours (In and Dy), 13% is along the bonds and the rest across them. The interpolated phonons have a larger imaginary one, of 4.1i meV, which may be a real instability or the interpolation's fault. There were 2 runs, in which the phonons' mesh, the k-points and the Fermi surface's mesh stood for supercells of the following widths. At 12, 35 and 93 Å, some phonons came out imaginary between the calculated wavevectors, and λ was 0.54. At 15, 30 and 105 Å, a calculated phonon was imaginary, at 2.5i meV. The last run that gave numbers is the one at 12, 35 and 93 Å.", "The run's numbers follow all the same. They may be far off.", "By the Boltzmann equation, phonons give a perfect crystal 57.4 μΩ cm at 300 K, as the inverse of its mean conductivity. It is 74.9 in the plane of a and b, and 39.1 along c.", "Carriers, in r²SCAN: a plasma energy of 3.45 eV, 0.57 states per eV per atom at the Fermi level, and a root mean square speed of 0.41 × 10⁶ m/s. The plasma energy is a root mean square over directions. It is 2.97 in the plane of a and b, and 4.24 along c.", "Scattering: λ = 0.54, and λ_tr = 0.59 with each collision counted by how much it turns the current. Half of λ_tr comes from phonons under 9.6 meV. The lifetime, by Drude's formula, is 7.18 fs.", "In μΩ cm, the resistivity is 1207 λ_tr over the square of the plasma energy in eV, times 0.98 for how fully 300 K excites the phonons, and times 0.97 for the rest: the current favours the states that scatter least, and the bands change within kT of the Fermi level. With only the temperature and the phonons' excitation changed, as in Ziman's formula, it rises by 0.343% per K at 300 K, and falls to 12.1 μΩ cm at 77 K, where that formula errs high. Half of the resistivity at 77 K comes from phonons under 8.6 meV.", "The mean free path, weighted by the current, is 3.65 nm. A square wire 8 nm wide along c, the best of three directions at right angles, would have 46.3 μΩ cm, if its walls scatter every electron diffusely. Wires in other directions may differ: in our two tests on cubic metals, they gave up to 7% more in NiAl, and about twice as much in ReO₃.", "By Drude's formula, the resistivity is scaled from the plasma energy on the Fermi surface's mesh to the converged one. The mean free path isn't scaled, and its change with the mesh isn't given. With an eighth of the points on the mesh for the Fermi surface, the resistivity comes out within 1%, and the wire's differs by under 1%. The full mesh's density of states is within 3% of the converged one. These numbers are from the run at 12, 35 and 93 Å. The usual correction of the interpolated phonons, from a finer mesh of k-points, couldn't be had, so they are interpolated plainly, which can put λ a fifth or more off.", "The remaining notes are on the crystal's structure and ground state.", "The crystal lies 6 meV per atom above another structure of this formula, one built by analogy with a form of LuRhIn, in space group Pnma."]}, "run_times": {"this_property": ["Our DFT code, r²SCAN single point, 2 runs (9 atoms): 9 s (54 k-points) and 44 s (637 k-points) on 4 vCPUs (Intel Xeon).", "Our DFT code, r²SCAN relaxation (9 atoms, 250 k-points, 5 steps): 30 s on 4 vCPUs (Intel Xeon).", "Our DFT code, r²SCAN DFPT electron–phonon coupling with its ground state, Boltzmann resistivity and Eliashberg equations (9 atoms, 324 k-points, 12-point q-mesh, 6,144-point fine k- and q-mesh): 8.5 min on 60 vCPUs (Intel Xeon).", "Our DFT code, r²SCAN DFPT electron–phonon coupling with its ground state, Boltzmann resistivity and Eliashberg equations, completed despite an imaginary phonon (9 atoms, 128 k-points, 16-point q-mesh, 5,488-point fine k- and q-mesh): 12 min on 60 vCPUs (Intel Xeon).", "Together these used 21 vCPU-hours."]}}